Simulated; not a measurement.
{"formula": "BeTe", "space_group": "F-43m", "property": "the elastic constants, and the bulk, shear and Young's moduli", "method": {"name": "small strains, starting from the crystal as relaxed in RPBE", "program": "our DFT code", "run_in": "RPBE", "as_run": ["Our DFT code strained the relaxed crystal, in RPBE."], "in_general": "The cell is strained slightly along each independent direction, its atoms are relaxed, and the elastic constants are read from the stresses, in the ground state's own method and magnetic order. The moduli are Hill's means for a dense polycrystal at 0 K. They say how a perfect crystal gives at first, and nothing of when it yields or breaks. Our DFT code, VASP or ABINIT gives the forces and stresses, and our own scripts fit the constants to them. Outside our DFT code they also relax the atoms, and they correct VASP's stress for its cutoff."}, "notes": ["Our DFT code strained the relaxed crystal, in RPBE."], "structure": {"cell": {"a": 5.719}, "sites": [["Be", "4a", 0, 0, 0], ["Te", "4c", 0.25, 0.25, 0.25]], "relaxed_in": "RPBE", "starting_structure": "a calculated one from the Materials Project"}, "values": {"bulk_modulus_in_GPa": 52, "shear_modulus_in_GPa": 39, "Young's_modulus_in_GPa": 94}, "notes_on_the_results": {"notes": ["Elastic constants in GPa (atoms relaxed under strains of about 1%): C₁₁ = 91.8, C₁₂ = 32.8, C₄₄ = 47.5.", "A polycrystal, by Hill's mean: bulk modulus 52.4 GPa, shear modulus 39.2 GPa, Young's modulus 94.2 GPa, Poisson's ratio 0.20."]}, "run_times": {"this_calculation": ["Our DFT code, RPBE relaxation in a fixed cell for the elastic constants, 2 runs (2 atoms, 7×7×7 k-mesh, 3 steps): 5 s each on 4 vCPUs (Intel Xeon)."]}}